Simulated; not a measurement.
{"formula": "Cs3Na2SnP3", "space_group": "Cmce", "property": "spin–orbit splittings at the band edges", "method": {"name": "r²SCAN with spin–orbit coupling", "program": "dft", "known_error": "In our tests on 11 semiconductors with no atom heavier than tellurium, r²SCAN's split-off energies were typically 5% under the measured ones (in Carrier and Wei, arXiv:cond-mat/0403409), while its gaps are usually too narrow, and its spin splittings have had only one test against measurement (Sakano et al., arXiv:1205.3005)."}, "notes": ["The bands, and so the gap, were made self-consistent with spin–orbit coupling, with no atom moved.", "The crystal has an inversion, which with time reversal keeps every level twofold, so no band's spins are split.", "Coordinates of k are in the reciprocal axes of the conventional cell.", "The remaining notes are on the crystal's structure and ground state.", "The gap in r²SCAN+rVV10 is typically 20 to 30% too narrow, by our tests."], "values": {"r²SCAN_gap_without_the_coupling_eV": 1.57, "r²SCAN_gap_with_the_coupling_eV": 1.57, "valence_top_at": "near k = (1, 0, 0.08)", "conduction_bottom_at": "Γ", "valence_spin_splitting_meV": 0, "valence_spin_splitting_coefficient_α_eV_Å": 0, "conduction_spin_splitting_meV": 0, "conduction_spin_splitting_coefficient_α_eV_Å": 0}, "structure": {"cell": {"a": 20.296, "b": 6.809, "c": 16.146}, "sites": [["Cs", "8f", 0, 0.2245, 0.1823], ["Cs", "16g", 0.1674, 0.2228, 0.8239], ["Na", "8d", 0.0805, 0, 0], ["Na", "8d", 0.2451, 0, 0], ["Sn", "8d", 0.4121, 0, 0], ["P", "8f", 0, 0.2015, 0.4164], ["P", "16g", 0.1577, 0.2192, 0.5924]], "relaxed_in": "r²SCAN+rVV10", "starting_structure": "a calculated one from the Materials Project"}, "ground_state": {"method": "r²SCAN+rVV10", "program": "dft", "energy_above_hull_meV_per_atom": 0, "magnetic_order": "none"}, "notes_on_the_results": {"notes": ["Without the coupling, neither edge is a threefold level that lies clear of the other bands, so no split-off energy is given."]}, "run_times": {"this_property": ["r²SCAN single point (36 atoms, 12 k-points): 24 s on 4 vCPUs (AMD EPYC).", "r²SCAN single point (36 atoms, 48 k-points): 20 s on 16 vCPUs (AMD EPYC).", "r²SCAN single point with band energies, 2 runs (36 atoms, 12 k-points): 13 s (bands at 9 k-points) and 19 s (bands at 17 k-points) on 16 vCPUs (AMD EPYC).", "r²SCAN+SOC single point with band energies (36 atoms, 12 k-points, with a search for the band edges over many further k-points): 46 s on 16 vCPUs (AMD EPYC).", "Together these used 28 vCPU-minutes."]}}